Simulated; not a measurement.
{"formula": "Ca3BiAs", "space_group": "Pmmn", "property": "relaxed structure and formation energy", "method": {"name": "r²SCAN+rVV10", "program": "our DFT code", "known_error": "On compounds with a large volume per atom in our tests, it missed measured formation enthalpies by 0.06 eV per atom and volumes by 1.7% on average. Its competing phases and elements may have used any of our builds. Put on one zero, their energies agreed within 0.13 meV per atom in nine of ten, but about one magnetic run in fifty ended in another state."}, "notes": ["A learned potential took the relaxation's first steps, and DFT finished it. No distortion of lower symmetry was looked for, except any that an order of spins or orbitals brings, so the crystal may be unstable against one.", "The values with spin–orbit coupling rest on a further run, with no atom moved. All the others leave it out. In our tests on six compounds, our DFT code and VASP differed by 0.01 eV per atom on average in the coupling's effect on the formation energy.", "The hull is built from a list of measured and predicted phases of these elements, in the same method. Most of those were relaxed by a learned potential and then loosely by DFT, which in a few left the potential's cell as it was.", "Without spin–orbit coupling, which lowers free atoms of Tl, Pb, Bi and Po, the cohesive energy is too high.", "A label such as Ca1 counts that element's sites, in the structure's order.", "The formation energy is relative to fcc Ca, rhombohedral Bi and grey As.", "Without spin–orbit coupling, the gap in r²SCAN+rVV10 of a compound of Pb, Bi or Po can be far wider than the real one, as it is in PbTe and Bi₂Te₃.", "With spin–orbit coupling a gap in r²SCAN+rVV10 is usually too narrow, so it needn't be nearer the real one than the gap without."], "values": {"formation_energy_eV_per_atom": -1.224, "energy_above_hull_meV_per_atom": 0, "cohesive_energy_eV_per_atom": 3.67, "band_gap_eV": 0.96, "gap_is_direct": true, "least_direct_gap_eV": 0.96, "density_g_per_cm3": 4.43, "volume_Å3_per_atom": 30.29, "magnetic_order": "none", "formation_energy_with_spin_orbit_eV_per_atom": -1.213, "band_gap_with_spin_orbit_eV": 0.73, "least_direct_gap_with_spin_orbit_eV": 0.73, "dimensions_of_bonding": 3, "is_polar": false, "nearest_neighbours_Å": {"Ca–As": 2.95, "Ca–Bi": 3.07}, "neighbours": {"Ca1": "1 As at 2.95 Å and 4 Bi (2 at 3.07 and 2 at 3.69 Å)", "Ca2": "3 As (1 at 2.99 and 2 at 3.01 Å) and 2 Bi at 3.35 Å [CaAs₃, with angles of 99 and 103°]", "Bi": "8 Ca (2 at 3.07, 4 at 3.35 and 2 at 3.69 Å)", "As": "7 Ca (1 at 2.95, 2 at 2.99 and 4 at 3.01 Å)"}, "shortest_distances_of_other_pairs_Å": {"Ca–Ca": 3.47}, "lowest_mixture_of_other_formulas": [{"formula": "Ca3As2", "space_group": "Pnma", "share_of_atoms": 0.5, "formation_energy_eV_per_atom": -1.382, "structure_is_from": "our own calculations"}, {"formula": "Ca3Bi2", "space_group": "Pnma", "share_of_atoms": 0.5, "formation_energy_eV_per_atom": -1.056, "structure_is_from": "our own calculations"}], "energy_above_that_mixture_meV_per_atom": -5}, "structure": {"origin_choice": 2, "cell": {"a": 4.583, "b": 7.231, "c": 9.14}, "sites": [["Ca", "2a", 0.25, 0.25, 0.0728], ["Ca", "4e", 0.25, 0.0098, 0.6611], ["Bi", "2b", 0.25, 0.75, 0.1514], ["As", "2a", 0.25, 0.25, 0.3951]], "relaxed_in": "r²SCAN+rVV10", "before_relaxation": {"source": "a calculated one from the Alexandria database", "space_group": "Pmmn", "origin_choice": 2, "cell": {"a": 4.638, "b": 7.302, "c": 9.196}, "sites": [["Ca", "2a", 0.25, 0.25, 0.0728], ["Ca", "4e", 0.25, 0.0085, 0.6613], ["Bi", "2b", 0.25, 0.75, 0.1521], ["As", "2a", 0.25, 0.25, 0.3953]]}}, "notes_on_the_results": {"notes": ["Through its 1 As, Ca1 shares corners with 6 Ca (Ca–As–Ca 80 to 144°). Through its 3 As, Ca2 shares edges with 3 Ca, and corners with 12 Ca (Ca–As–Ca 71 to 160°). That count leaves out Bi.", "Learned potentials relaxed some other structures of this formula and put them higher, and DFT didn't calculate them. The nearest is in space group Pm-3m, and is estimated to lie about 145 meV per atom higher.", "The relaxed crystal is itself among the listed phases, one from Alexandria.", "No moments survive from a start with parallel spins.", "The band gap is direct, at Γ.", "Spin–orbit coupling changes the gap by at most a third, and on average narrows the direct gaps by under a third of the least one, so the bands are taken not to be inverted by it."]}, "run_times": {"relaxation_and_ground_state": ["The learned potential PET-MAD, first guess at the structure, which DFT may not use (10 atoms): 12 s on 4 vCPUs (AMD EPYC).", "Our DFT code, r²SCAN+rVV10 single point, 3 runs (10 atoms): from 10 s (54 k-points) to 17 s (120 k-points) on 4 vCPUs (AMD EPYC), summing to 42 s.", "Our DFT code, r²SCAN+rVV10 relaxation (10 atoms, 60 k-points, 5 steps): 12 s on 16 vCPUs (AMD EPYC).", "Our DFT code, r²SCAN+rVV10 single point with band energies (10 atoms, 90 k-points, bands at 104 k-points): 13 s on 16 vCPUs (AMD EPYC).", "Our DFT code, r²SCAN+rVV10 single point with band energies (10 atoms, 90 k-points, bands at 4 k-points): 14 s on 4 vCPUs (AMD EPYC).", "Our DFT code, r²SCAN+rVV10+SOC single point with band energies, 2 runs (10 atoms, 54 k-points): 16 s (with a search for the band edges over many further k-points) and 20 s (bands at 14 k-points) on 16 vCPUs.", "Together these used 21 vCPU-minutes."]}}